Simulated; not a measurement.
{"formula": "K2CoV2O7", "space_group": "P-42_1m", "property": "magnetic ordering temperature, exchange couplings and magnons", "method": {"name": "r²SCAN+U (U = 2.3 eV on Co and 1 eV on V) fit to collinear orders' energies, with a classical Monte Carlo", "program": "The DFT code and UppASD 6.0.2", "known_error": "On oxides and fluorides with a U it was mostly too low, and came within a quarter of the measured ordering temperature for 7 of 9 in our first test but only 1 of 11 in a second, where it gave 0.1 to 2 times the measured one, and it was far too high for a ferromagnetic iodide."}, "notes": ["These values belong to the calculated collinear order, which may well not be the real one, and another order would have others.", "The couplings are from the energies of collinear orders, with the relaxed crystal held. 13 runs were made, in cells of up to 48 atoms. The k-meshes have 12 to 24 points.", "The model leaves out anisotropy, which can hold a collinear order against a small gain.", "The Curie–Weiss temperature is much rougher than an ordering temperature, and can have the wrong sign where couplings compete.", "A coupling's neighbours are the number of such pairs that an atom of its first site has, on average.", "With the same couplings, quantum spins S would have mean-field and Curie–Weiss temperatures (S + 1)/S times as large as these classical ones.", "With a U the couplings and magnons may still be too strong. Classical spins order too low, which can hide that in the temperature.", "The remaining notes are on the crystal's structure and ground state.", "In our tests on oxides, the gap in r²SCAN with a U missed measured ones by 0.5 eV on average, and was about as often too wide as too narrow.", "r²SCAN+U can choose the wrong magnetic order, or give one to a crystal that really has none."], "caution": "Some of these results are doubtful; see the notes after them.", "structure": {"cell": {"a": 8.454, "c": 5.577}, "sites": [["K", "4e", 0.1606, 0.6606, 0.4907], ["Co", "2a", 0, 0, 0], ["V", "4e", 0.3576, 0.8576, 0.0513], ["O", "2c", 0, 0.5, 0.8432], ["O", "4e", 0.3545, 0.8545, 0.756], ["O", "8f", 0.089, 0.1796, 0.8276]], "relaxed_in": "r²SCAN+U (U = 2.3 eV on Co and 1 eV on V)", "starting_structure": "a calculated one from the Materials Project"}, "values": {"curie_temperature_K": null, "mean_field_temperature_K": null, "curie_weiss_temperature_K": 2.5, "model_keeps_the_order": false, "magnon_bandwidth_meV": null, "mean_spins_with_what_they_induce_μB": {"Co": 3.0}, "chief_couplings": [{"pair": "Co–Co", "distance_Å": 5.58, "neighbours": 2, "J_meV": -0.06}, {"pair": "Co–Co", "distance_Å": 5.98, "neighbours": 4, "J_meV": 0.2}, {"pair": "Co–Co", "distance_Å": 8.18, "neighbours": 8, "J_meV": 0.0}, {"pair": "Co–Co", "distance_Å": 8.45, "neighbours": 4, "J_meV": 0.0}]}, "ground_state": {"method": "r²SCAN+U", "program": "dft", "energy_above_hull_meV_per_atom": 0, "magnetic_order": "ferromagnetic", "kind_of_order_is_decided_in_this_method": false}, "notes_on_the_results": {"notes": ["They are fitted to E = −Σ J e·e over pairs of unit vectors, so a positive J favours parallel spins. There are 4 couplings, out to 8.5 Å, which take in those of longer bonds. The fit misses the energies by 0.00 meV per spin, where those energies span 0.90 meV per spin. One of the orders lies 0.11 meV per spin below the calculated order.", "All of one atom's couplings add up to: Co +0.66 meV.", "Cooled in UppASD, the model ends in another collinear order, 0.11 meV per spin below this order. That gain is 25.4% of the cooled state's energy. In that state the Co–Co pairs at 5.58 Å that are parallel in this order have a mean cosine of −1.00, and the Co–Co pairs at 8.18 Å that are parallel in this order have a mean cosine of −1.00.", "In a classical Monte Carlo (UppASD) the cooled state orders at 2.3 K, against 3.4 K in mean field. Since that state isn't the collinear order that was calculated, neither of its temperatures is given as a value.", "The remaining notes are on the crystal's structure and ground state.", "The magnetic order is undecided, since the lowest states are too close to rank with confidence."]}, "run_times": {"this_property": ["r²SCAN+U single point, 2 runs (24 atoms, 24 k-points, spin-polarised): 30 s each on 4 vCPUs (AMD EPYC).", "r²SCAN+U single point, 11 runs (48 atoms, spin-polarised): from 23 s to 44 s (both of those: 16 k-points) on 16 vCPUs (AMD EPYC), summing to 5.5 min.", "UppASD, classical Heisenberg Monte Carlo temperature scan with the model's ground state (2 spins and 18 couplings per cell, supercells of some thousands of spins): 36 s on 16 vCPUs (AMD EPYC).", "Together these used 1.7 vCPU-hours."]}}